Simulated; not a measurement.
{"formula": "C11H12CuMoN2O9P2", "space_group": "P-1", "property": "band gap", "method": {"name": "HSE06, without phonons or spin–orbit coupling", "program": "dft", "known_error": "In our tests on nine magnetic oxides of copper, HSE06's gap was always wider than the measured one, by 1.4 eV on average."}, "notes": ["The least direct gap is taken within one spin.", "Excitations within a partly filled d shell can absorb light far below this gap.", "Coordinates of k are in the reciprocal axes of the conventional cell.", "The remaining notes are on the crystal's structure and ground state.", "r²SCAN binds monovalent Cu in oxides too weakly against divalent Cu and the metal, by about 0.1 eV for each Cu atom in our test against measurement. So it makes Cu₂O unstable against CuO and Cu, though the real one is stable.", "r²SCAN+rVV10 can choose the wrong magnetic order, or give one to a crystal that really has none."], "caution": "The crystal's structure or ground state is in some doubt; see the notes after the results.", "values": {"band_gap_eV": 3.69, "gap_type": "between opposite spins", "valence_top_at": "zone-boundary point k = (0, 0.5, 0)", "conduction_bottom_at": "zone-boundary point k = (0, 0, 0.5)", "least_direct_gap_eV": 3.72, "least_direct_gap_at": "Γ", "sizes_of_the_largest_moments_within_atomic_spheres_μB": {"Cu": 0.75}}, "structure": {"cell": {"a": 8, "b": 8.622, "c": 11.779, "alpha": 82.06, "beta": 76.99, "gamma": 75.06}, "sites": [["N", "2i", 0.1912, 0.3511, 0.4697], ["N", "2i", 0.3039, 0.5926, 0.3505], ["H", "2i", 0.0423, 0.3693, 0.0047], ["H", "2i", 0.0661, 0.0767, 0.6809], ["H", "2i", 0.116, 0.1444, 0.4612], ["H", "2i", 0.1194, 0.2639, 0.803], ["H", "2i", 0.1426, 0.887, 0.0798], ["H", "2i", 0.1753, 0.6941, 0.0869], ["H", "2i", 0.2152, 0.1988, 0.9683], ["H", "2i", 0.2157, 0.5113, 0.7088], ["H", "2i", 0.2978, 0.7128, 0.6115], ["H", "2i", 0.3808, 0.7028, 0.1875], ["H", "2i", 0.4077, 0.932, 0.482], ["H", "2i", 0.4495, 0.9292, 0.2643], ["Cu", "2i", 0.2382, 0.4095, 0.2996], ["Mo", "2i", 0.3281, 0.7715, 0.8629], ["C", "2i", 0.1116, 0.1831, 0.6407], ["C", "2i", 0.1378, 0.2192, 0.5206], ["C", "2i", 0.1395, 0.2895, 0.7091], ["C", "2i", 0.1581, 0.2884, 0.0321], ["C", "2i", 0.1938, 0.4273, 0.6564], ["C", "2i", 0.2203, 0.4544, 0.5351], ["C", "2i", 0.2817, 0.5922, 0.4677], ["C", "2i", 0.3172, 0.7138, 0.5176], ["C", "2i", 0.3635, 0.7102, 0.2805], ["C", "2i", 0.3787, 0.8365, 0.4444], ["C", "2i", 0.4025, 0.8356, 0.3243], ["P", "2i", 0.085, 0.1824, 0.1716], ["P", "2i", 0.3132, 0.405, 0.0321], ["O", "2i", 0.1231, 0.7589, 0.804], ["O", "2i", 0.1416, 0.0044, 0.1636], ["O", "2i", 0.1458, 0.2369, 0.2698], ["O", "2i", 0.148, 0.7928, 0.0349], ["O", "2i", 0.2496, 0.503, 0.1397], ["O", "2i", 0.2925, 0.9745, 0.8582], ["O", "2i", 0.3241, 0.5176, 0.921], ["O", "2i", 0.4796, 0.7218, 0.7363], ["O", "2i", 0.4893, 0.2794, 0.0373]], "relaxed_in": "r²SCAN+rVV10", "starting_structure": "a measured one from the Crystallography Open Database"}, "ground_state": {"method": "r²SCAN+rVV10", "program": "dft", "energy_above_hull_meV_per_atom": 182, "band_gap_eV": 1.94, "magnetic_order": "ferromagnetic", "kind_of_order_is_decided_in_this_method": false}, "notes_on_the_results": {"notes": ["The valence top is in the minority spin, and the conduction bottom in the other.", "The remaining notes are on the crystal's structure and ground state.", "The magnetic order is undecided, since the lowest states are too close to rank with confidence."]}, "run_times": {"this_property": ["HSE06 single point with band energies (76 atoms, 12 k-points, bands at 6 k-points, spin-polarised): 84 s on 32 vCPUs (AMD EPYC)."]}}